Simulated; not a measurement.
{"subject": "Segregation of As in place of Si, at charge 0, to the Σ9 (221)[1-10] symmetric tilt boundary of Si (diamond)", "series": ["Guests in place of Si at the Σ9 (221)[1-10] symmetric tilt boundary of Si (diamond), in which the guest or its charge changes", "As in place of Si, at charge 0, at the grain boundaries of Si (diamond), in which the boundary changes"], "method": "Plane-wave PAW r²SCAN, at a cutoff of 390 eV, with no spin–orbit coupling, zero-point energy or entropy. The periodic cell has 204 sites and one guest for every 1.33 nm² of the boundary, 11.5 Å from its images. Its size is fixed, and its second boundary is 15.5 Å away. The learned potential PET-MAD proposed forms at the boundary from 39 starts. r²SCAN relaxed 9 of those forms, mostly the likeliest to be lowest, and then 9 distortions of its lowest. The perfect crystal, in a cell of 216 sites, was searched likewise. Throughout, the perfect crystal included, the guest replaces one Si atom. It may prefer another sort of site, which isn't compared here. A guest beside a vacancy wasn't tried, and a large one may lie lower there. Relaxations ran to 0.015 eV/Å, looser than the program's default, on 4 k-points with a Gaussian smearing of 0.01 eV. Each energy is a single point, with a search for lower electronic states, extrapolated to no smearing. The other cells' meshes are about as dense. The other methods are such single points on r²SCAN's lowest structures, scaled to their own volume of Si: HSE06 (300 eV, lengths × 0.999), DD-PBE0 (300 eV, lengths × 1.0024) and PBEsol (300 eV, lengths × 0.9978). DD-PBE0 is the dielectric-dependent hybrid, with 8.5% of exact exchange, from r²SCAN's ε∞ of the crystal. The hybrids' search is the program's lighter one, without its test of stability. Levels are one-electron energies, averaged over the k-points and counted from the perfect crystal's valence edge in the same method. Up to four near the gap are listed, if they lie in it or have a fifth of their weight near the guest. Neighbours are an element's atoms up to 1.25 times as far as its nearest. A segregation energy is a form's energy less that of the guest's lowest form in the perfect crystal, so a negative one means that the boundary binds it. For that, the perfect crystal's form was copied to places in the middle of a grain of the same cell and relaxed there, and their mean is the zero. The other methods take one copy, and are corrected by how far that lies from the mean in r²SCAN. Whether the guest would dissolve or precipitate isn't tested.", "known_errors": "In our tests on 11 cases in semiconductors, twice the area moved the lowest segregation energy by 0.02 eV on average (5% of the mean size, and at most 0.15 eV). Harder searches on other potentials found a form over 0.05 eV lower, in the bulk or at the boundary, in none of 20 random cases.", "lab_check": "Too few measurements could be compared to pass or fail our segregation energies in semiconductors. The mean error of r²SCAN was 0.62 eV for 3 enthalpies in polycrystalline Si (52% of their size, with all of ours too weakly bound). The median of three of our higher-energy boundaries stood for a polycrystal.", "clean_boundary": {"method": "r²SCAN", "crystal": "diamond", "sigma": 9, "disorientation_deg": 38.94, "energy_J_m2": 0.226, "excess_volume_A": 0.08, "roomiest_hole_radius_A": 2.63, "roomiest_hole_radius_in_the_bulk_A": 2.36, "repeat_in_coincidence_cells": 1, "found_by": "A search of 747 trials on interatomic potentials, ranked by the learned PET-MAD, varied the grains' slide, the boundary's number of atoms and its repeat, at the crystal's composition. r²SCAN relaxed the lowest candidates, and this is the lowest of those that ended soundly, or the simplest that ties with it."}, "gap_of_the_perfect_crystal_eV": {"r²SCAN": 0.77, "HSE06": 1.13, "DD-PBE0": 0.99, "PBEsol": 0.47}, "doubts": ["Some of these results are doubtful; see the notes after them."], "in_the_perfect_crystal": [{"form": "in place of Si", "note": "An electron or hole lies mostly in the host's states.", "r²SCAN": {"site_without_the_guest": {"neighbours": "4 Si at a mean 2.36 Å", "Voronoi_volume_A3": 20.2}, "guest_to_neighbours_A": {"Si": [2.43, 2.43, 2.43, 2.43]}, "guest_Voronoi_volume_A3": 21.5, "largest_move_of_the_host_A": 0.07, "guest_Bader_charge_e": -1.19, "levels": []}}], "in_a_grains_middle": [{"form": "in place of Si", "note": "An electron or hole lies mostly in the host's states.", "r²SCAN": {"site_without_the_guest": {"neighbours": "4 Si at a mean 2.36 Å", "Voronoi_volume_A3": 20.3}, "guest_to_neighbours_A": {"Si": [2.43, 2.44, 2.44, 2.45]}, "guest_Voronoi_volume_A3": 21.7, "largest_move_of_the_host_A": 0.08, "guest_Bader_charge_e": -1.1, "cell_moment_muB": 0.25, "levels": [], "copies_from_their_mean_eV": [-0.03, -0.03, 0.01, 0.01, 0.02, 0.02]}, "HSE06": {"levels": []}}], "at_the_boundary": [{"form": "in place of Si, 2.7 Å from the plane (the tightest site)", "such_places_per_nm2": 4.5, "note": "An electron or hole lies mostly in the host's states.", "r²SCAN": {"site_without_the_guest": {"neighbours": "4 Si at a mean 2.34 Å", "Voronoi_volume_A3": 19.4}, "guest_to_neighbours_A": {"Si": [2.37, 2.39, 2.41, 2.41]}, "guest_Voronoi_volume_A3": 20.4, "largest_move_of_the_host_A": 0.08, "guest_Bader_charge_e": -1.26, "levels": [], "segregation_energy_eV": -0.18}, "HSE06": {"levels": []}}, {"form": "in place of Si, 0.3 Å from the plane", "such_places_per_nm2": 4.5, "note": "An electron or hole lies mostly in the host's states.", "r²SCAN": {"site_without_the_guest": {"neighbours": "4 Si at a mean 2.36 Å", "Voronoi_volume_A3": 20.3}, "guest_to_neighbours_A": {"Si": [2.38, 2.43, 2.43, 2.45]}, "guest_Voronoi_volume_A3": 21.5, "largest_move_of_the_host_A": 0.08, "guest_Bader_charge_e": -1.14, "levels": [], "segregation_energy_eV": -0.11}}, {"form": "in place of Si, 2.1 Å from the plane (the roomiest site)", "such_places_per_nm2": 4.5, "note": "An electron or hole lies mostly in the host's states.", "r²SCAN": {"site_without_the_guest": {"neighbours": "4 Si at a mean 2.36 Å", "Voronoi_volume_A3": 21.4}, "guest_to_neighbours_A": {"Si": [2.41, 2.41, 2.43, 2.45]}, "guest_Voronoi_volume_A3": 22.6, "largest_move_of_the_host_A": 0.08, "guest_Bader_charge_e": -1.16, "levels": [], "segregation_energy_eV": -0.1}}, {"form": "in place of Si, 0.7 Å from the plane", "such_places_per_nm2": 4.5, "note": "An electron or hole lies mostly in the host's states.", "r²SCAN": {"site_without_the_guest": {"neighbours": "4 Si at a mean 2.36 Å", "Voronoi_volume_A3": 20.8}, "guest_to_neighbours_A": {"Si": [2.41, 2.43, 2.44, 2.44]}, "guest_Voronoi_volume_A3": 22.2, "largest_move_of_the_host_A": 0.08, "guest_Bader_charge_e": -1.12, "levels": [], "segregation_energy_eV": -0.1}}, {"form": "in place of Si, 1.2 Å from the plane", "such_places_per_nm2": 4.5, "note": "An electron or hole lies mostly in the host's states.", "r²SCAN": {"site_without_the_guest": {"neighbours": "4 Si at a mean 2.34 Å", "Voronoi_volume_A3": 20.2}, "guest_to_neighbours_A": {"Si": [2.39, 2.4, 2.4, 2.42]}, "guest_Voronoi_volume_A3": 21.6, "largest_move_of_the_host_A": 0.08, "guest_Bader_charge_e": -1.25, "levels": [], "segregation_energy_eV": -0.09}}, {"form": "in place of Si, 1.6 Å from the plane", "such_places_per_nm2": 4.5, "note": "An electron or hole lies mostly in the host's states.", "r²SCAN": {"site_without_the_guest": {"neighbours": "4 Si at a mean 2.34 Å", "Voronoi_volume_A3": 20.0}, "guest_to_neighbours_A": {"Si": [2.38, 2.4, 2.4, 2.43]}, "guest_Voronoi_volume_A3": 21.4, "largest_move_of_the_host_A": 0.07, "guest_Bader_charge_e": -1.25, "levels": [], "segregation_energy_eV": 0.0}}], "lowest_form": {"segregation_energy_eV": {"r²SCAN": -0.18, "HSE06": -0.21, "DD-PBE0": -0.18, "PBEsol": -0.16}, "agreement": "The methods agree on the sign. In r²SCAN, HSE06, DD-PBE0 and PBEsol the boundary binds the guest. They span 0.05 eV, or 24% of the largest."}, "structure": {"about": "The lowest form at the boundary, relaxed in r²SCAN, in Å, from the guest outwards. The boundary is normal to z.", "cell": [[11.549, 0.0, 0.0], [0.0, 11.549, 0.0], [0.0, 0.0, 31.003]], "atoms": "As 0.00 0.00 0.00; Si 0.00 0.70 -2.27; Si 0.00 1.87 1.49; Si -2.00 -1.19 0.62; Si 2.00 -1.20 0.62; Si 0.00 0.48 3.39; Si 1.93 -0.80 2.96; Si -1.93 -0.80 2.96; Si 0.00 -1.30 -3.50; Si -1.92 -3.19 -0.64; Si 1.92 -3.19 -0.64; Si -1.94 1.97 -2.59; Si 1.94 1.97 -2.59; Si -1.93 3.10 1.04; Si 1.94 3.10 1.04; Si -3.87 0.03 0.00; Si 3.87 0.03 0.00; Si -1.93 -2.54 -2.94; Si 1.93 -2.54 -2.94; Si -1.92 3.86 -1.19; Si 1.93 3.86 -1.19; Si 0.00 -4.48 -0.20; Si -3.86 0.68 -2.22; Si 3.86 0.68 -2.22; Si -3.86 1.85 1.46; Si 3.86 1.85 1.46; Si -3.85 0.50 3.38; Si 3.85 0.50 3.38; Si -3.85 -1.28 -3.49; Si 3.86 -1.28 -3.49; Si 0.00 5.16 -1.61; Si -1.92 -2.67 4.35; Si 1.93 -2.67 4.35; Si 0.00 -3.93 3.94; Si 0.00 -5.27 2.02; Si 0.00 1.29 5.61; Si 0.00 -0.63 -5.77; Si -1.92 2.59 -4.85; Si 1.92 2.59 -4.85; Si 1.92 4.96 2.44; Si -1.92 4.96 2.44; Si -3.85 -4.48 -0.20; Si 3.85 -4.48 -0.20; Si -5.77 -1.19 0.61; Si -1.92 -4.44 -4.32; Si 1.93 -4.44 -4.33; Si 0.00 3.88 -5.25; Si -1.92 0.66 -6.21; Si -5.77 -0.81 2.96; Si 1.93 0.66 -6.21; Si -5.77 -3.19 -0.63; Si -5.77 1.97 -2.60; Si -3.85 5.16 -1.61; Si 3.85 5.16 -1.61; Si -5.77 3.11 1.05; Si -3.85 -3.93 3.94; Si 3.85 -3.93 3.94; Si -3.85 -5.28 2.02; Si -1.93 2.58 6.03; Si 1.93 2.58 6.03; Si 3.85 -5.28 2.02; Si -1.92 4.59 4.80; Si 1.93 4.59 4.80; Si -3.85 1.29 5.60; Si 3.85 1.29 5.60; Si 0.00 -5.74 -3.89; Si -5.77 -2.54 -2.93; Si -3.85 -0.64 -5.77; Si 3.85 -0.64 -5.77; Si 0.00 -0.62 7.01; Si -5.77 3.86 -1.19; Si -1.92 -1.92 6.59; Si 1.93 -1.92 6.59; Si -3.85 3.87 -5.24; Si 3.85 3.87 -5.24; Si 0.00 -2.54 -7.16; Si -5.77 -2.66 4.34; Si -1.92 -3.80 -6.60; Si 1.93 -3.80 -6.60; Si 0.00 -5.75 5.40; Si -3.85 -5.74 -3.89; Si 3.85 -5.74 -3.89; Si -5.77 2.59 -4.85; Si -5.77 4.96 2.44; Si -3.85 -0.62 7.01; Si 3.85 -0.62 7.01; Si -5.77 -4.44 -4.32; Si -5.77 0.66 -6.21; Si -3.85 -2.54 -7.16; Si 3.85 -2.54 -7.16; Si -5.77 2.58 6.03; Si 0.00 4.51 -7.49; Si -3.85 -5.75 5.40; Si 3.85 -5.75 5.40; Si -5.77 4.59 4.80; Si -1.92 1.31 -8.49; Si 1.93 1.31 -8.49; Si -5.77 -1.93 6.59; Si -1.92 -3.81 8.00; Si 1.93 -3.81 8.00; Si -1.92 3.23 8.33; Si 1.93 3.23 8.33; Si 0.00 -5.09 7.62; Si 0.00 2.62 -8.90; Si 0.00 0.03 9.28; Si -3.85 4.51 -7.49; Si 3.85 4.51 -7.49; Si -5.77 -3.80 -6.60; Si 0.00 -1.89 -9.47; Si -3.85 -5.10 7.62; Si 3.85 -5.10 7.62; Si -1.92 -5.76 -7.88; Si 1.93 -5.76 -7.88; Si 0.00 4.49 8.90; Si -1.92 1.33 9.72; Si 1.93 1.33 9.72; Si -3.85 2.62 -8.90; Si 3.85 2.62 -8.91; Si -3.85 0.03 9.28; Si 3.85 0.03 9.28; Si -1.92 -0.60 -9.89; Si 1.93 -0.60 -9.89; Si -5.77 1.31 -8.49; Si -3.85 -1.89 -9.47; Si 3.85 -1.89 -9.47; Si -5.77 -3.81 8.00; Si -5.77 3.23 8.33; Si -3.85 4.49 8.90; Si 3.85 4.49 8.90; Si 0.00 -1.90 10.65; Si -1.92 -3.18 10.25; Si 1.93 -3.18 10.25; Si -5.77 -5.76 -7.88; Si -5.77 1.33 9.72; Si 0.00 -3.90 -10.70; Si -5.77 -0.59 -9.89; Si -1.92 -5.10 -10.10; Si 1.93 -5.10 -10.10; Si -3.85 -1.90 10.65; Si 3.85 -1.90 10.65; Si 0.00 3.36 -11.15; Si -3.85 -3.90 -10.70; Si 3.85 -3.90 -10.70; Si -5.77 -3.18 10.25; Si -3.85 3.36 -11.15; Si 3.85 3.36 -11.15; Si -1.92 0.19 -12.12; Si 1.93 0.19 -12.12; Si 0.00 5.14 11.18; Si -1.92 1.98 12.00; Si 1.93 1.98 12.00; Si -1.92 4.62 -11.56; Si 1.93 4.62 -11.56; Si 0.00 1.50 -12.54; Si -5.77 -5.10 -10.10; Si -1.92 -5.11 11.61; Si 1.93 -5.11 11.61; Si -3.85 5.14 11.18; Si 3.85 5.14 11.18; Si 0.00 -1.27 12.89; Si 0.00 3.23 12.57; Si -3.85 1.50 -12.54; Si 3.85 1.50 -12.54; Si -1.92 0.01 13.28; Si 1.93 0.01 13.28; Si -5.77 0.19 -12.12; Si -5.77 1.98 12.00; Si -3.85 -1.27 12.89; Si 3.85 -1.27 12.89; Si -3.85 3.23 12.57; Si 3.85 3.23 12.57; Si -5.77 4.62 -11.56; Si 0.00 -4.27 -13.06; Si -5.77 -5.11 11.61; Si -1.92 -1.15 -14.04; Si 1.93 -1.15 -14.04; Si -3.85 -4.27 -13.06; Si 3.85 -4.27 -13.06; Si -5.77 0.01 13.28; Si 0.00 -3.16 14.31; Si 0.00 -2.41 -14.45; Si -1.92 -4.46 13.89; Si 1.93 -4.46 13.89; Si -1.92 -5.58 -13.48; Si 1.93 -5.58 -13.48; Si 0.00 1.88 -14.90; Si -3.85 -3.16 14.31; Si 3.85 -3.16 14.31; Si -3.85 -2.42 -14.45; Si 3.85 -2.42 -14.45; Si -5.77 -1.15 -14.04; Si 0.00 3.89 14.87; Si -3.85 1.88 -14.90; Si 3.85 1.88 -14.90; Si -1.92 0.67 -15.50; Si 1.93 0.67 -15.50; Si -5.77 -4.46 13.89; Si -5.77 -5.58 -13.48; Si -3.85 3.89 14.87; Si 3.85 3.89 14.87; Si -1.92 5.18 15.30; Si 1.93 5.18 15.30; Si -5.77 0.67 -15.50; Si -5.77 5.18 15.30"}, "notes_on_the_results": {"doubts": ["In r²SCAN, in the perfect crystal, an electron or hole lies mostly in the host's states and not at the guest, so the energy depends on the cell's size and k-points.", "In r²SCAN, HSE06, DD-PBE0 and PBEsol, in a grain's middle and at the boundary, an electron or hole lies mostly in the host's states and not at the guest, so the energy depends on the cell's size and k-points.", "In DD-PBE0, in a grain's middle, the program questioned a state or an energy (uneven_filling)."]}, "run_times": ["relaxations with the learned potential PET-MAD, which propose the guest's sites, 2 runs (204 to 216 atoms): 84 to 137 s each on 16 vCPUs (AMD EPYC).", "r²SCAN relaxation, 3 runs (204 to 216 atoms): 84 to 263 s each on 8 vCPUs (AMD EPYC, AMD EPYC 9755, Intel Xeon).", "r²SCAN relaxation, in which at least one calculation stopped for want of memory, 28 runs: 156 to 1,495 s each on 8 vCPUs (AMD EPYC, AMD EPYC 9755, Intel Xeon).", "r²SCAN relaxation, 2 runs (216 atoms): 19 to 31 s each on one H100.", "r²SCAN relaxation, 2 runs (216 atoms): 27 to 28 s each on one H200.", "r²SCAN single point, with a search for lower electronic states, in the DFT code, 2 runs (216 atoms): 13 to 22 s each on one H200.", "r²SCAN band edges of the perfect crystal (2 atoms): 3 s on 16 vCPUs (AMD EPYC).", "r²SCAN relaxation, 24 runs (204 atoms): 266 to 3,584 s each on 16 vCPUs (AMD EPYC, Intel Xeon, Intel Xeon 6975P-C).", "r²SCAN single point, with a search for lower electronic states, in the DFT code, 7 runs (204 atoms): 396 to 1,799 s each on 16 vCPUs (Intel Xeon).", "HSE06 stresses of the perfect crystal, for its lattice, in the DFT code (2 atoms): 7 s on 16 vCPUs (AMD EPYC).", "HSE06 single point, with a search for lower electronic states, in the DFT code, 3 runs (204 atoms): 25 to 33 s each on one H100.", "HSE06 band edges of the perfect crystal (2 atoms): 5 s on 16 vCPUs (AMD EPYC).", "r²SCAN electronic permittivity of the perfect crystal (2 atoms): 3 s on 16 vCPUs (AMD EPYC).", "DD-PBE0 stresses of the perfect crystal, for its lattice, in the DFT code (2 atoms): 12 s on 16 vCPUs (AMD EPYC).", "DD-PBE0 single point, with a search for lower electronic states, in the DFT code, 3 runs (204 atoms): 25 to 30 s each on one H100.", "DD-PBE0 band edges of the perfect crystal (2 atoms): 5 s on 16 vCPUs (AMD EPYC).", "PBEsol stresses of the perfect crystal, for its lattice, in the DFT code (2 atoms): 3 s on 16 vCPUs (AMD EPYC).", "PBEsol single point, with a search for lower electronic states, in the DFT code, 3 runs (204 atoms): 554 to 1,872 s each on 8 vCPUs (Intel Xeon).", "PBEsol band edges of the perfect crystal (2 atoms): 3 s on 16 vCPUs (AMD EPYC).", "r²SCAN single point, with a search for lower electronic states, in the DFT code, 6 runs (204 atoms): 18 to 25 s each on one H100."]}